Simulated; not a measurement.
{"title": "Co-reactant's ligand exchange, on β-Si₃N₄(0001) with 6.0 NH₂ and 6.0 NH per nm²: first HfCp(NMe₂)₃ binds at N–H and loses NMe₂ as HNMe₂; and in this step NH₃ replaces the grafted group's NMe₂ with NH₂, releasing HNMe₂", "sort": "co-reactant's ligand exchange", "process": "Steps of this sort occur in a co-reactant's half-cycle of atomic layer deposition. These molecules and this surface are one of many combinations that were calculated for comparison, and need not be a working process.", "equation": "N–Hf(C₅H₅)(NMe₂)₂* + NH₃ → N–Hf(C₅H₅)(NH₂)(NMe₂)* + HNMe₂", "notation": "A star marks what is bound to the surface. The atoms before a grafted atom count the surface's hydrogens that its ligands have taken, and it may be bonded to more. Cp is cyclopentadienyl and NMe₂ is dimethylamido.", "surface": "β-Si₃N₄(0001) with 6.0 NH₂ and 6.0 NH per nm², carrying the product of N–H* + HfCp(NMe₂)₃ → N–Hf(C₅H₅)(NMe₂)₂* + HNMe₂. Its Hf atom is bonded to one NH of the face's own", "molecules": ["HfCp(NMe₂)₃, (cyclopentadienyl)tris(dimethylamido)hafnium", "NH₃, ammonia", "HNMe₂, dimethylamine"], "series": [{"series": "on several surfaces: first HfCp(NMe₂)₃ binds at X–H and loses NMe₂ as HNMe₂; and in this step NH₃ replaces the grafted group's NMe₂ with NH₂, releasing HNMe₂", "what_changes": "the surface", "here": "β-Si₃N₄(0001) with 6.0 NH₂ and 6.0 NH per nm²"}, {"series": "on β-Si₃N₄(0001) with 6.0 NH₂ and 6.0 NH per nm²: first M(C₅H₅)(NMe₂)₃ binds at N–H and loses NMe₂ as HNMe₂; and in this step NH₃ replaces the grafted group's NMe₂ with NH₂, releasing HNMe₂", "what_changes": "the central atom M", "here": "Hf"}, {"series": "on β-Si₃N₄(0001) with 6.0 NH₂ and 6.0 NH per nm²: first a precursor of Hf binds at N–H and loses NMe₂ as HNMe₂; and in this step NH₃ replaces the grafted group's NMe₂ with NH₂, releasing HNMe₂", "what_changes": "the rest of the precursor", "here": "HfCp(NMe₂)₃"}, {"series": "on β-Si₃N₄(0001) with 6.0 NH₂ and 6.0 NH per nm²: first HfCp(NMe₂)₃ binds at N–H and loses NMe₂ as HNMe₂; and in this step HY replaces the grafted group's NMe₂ with Y, releasing HNMe₂", "what_changes": "the molecule HY", "here": "NH₃"}, {"series": "on β-Si₃N₄(0001) with 6.0 NH₂ and 6.0 NH per nm²: first HfCp(NMe₂)₃ binds at N–H and loses NMe₂ as HNMe₂; and in this step NH₃ replaces the grafted group's NMe₂ with NH₂, releasing HNMe₂, with or without a helper, whose own adsorption counts in energies from the gas", "what_changes": "the helping molecule", "here": "none"}], "method": {"slab": "The slab was cut from the bulk crystal, with five atomic planes. Its lowest layers are held at the bulk's places, and their cut bonds are capped with H. Its top was annealed with the learned potential PET-MAD-S 1.6, and r²SCAN+rVV10 then chose among several forms. The cell has r²SCAN+rVV10's own lattice constants. The crystal's own narrow channels run straight through the slab, to its held back. For this record DFT relaxed all but the 60 held atoms of the slab's 187 (HfSi₄₅C₉H₆₁N₇₁), in a periodic cell of 13.16 by 13.16 Å at 120° (1.50 nm²) that is 27.5 Å high.", "dft": "Plane-wave PAW DFT in our DFT code, with a cutoff of 510 eV (around which the plane waves fade out), the Γ point alone, Gaussian smearing of 0.01 eV and a dipole correction. Each gas is one molecule in a box, at the same cutoff. Structures were converged on r²SCAN+rVV10's own forces, to 0.03 eV/Å unless a doubt says otherwise, by our optimiser, in which a learned potential only chooses the next point. Each energy is then a single point with a search for lower electronic states, magnetic ones included. The values in HSE06-D3(BJ), rev-vdW-DF2, RPBE and ωB97M-V are such single points on r²SCAN+rVV10's structures, and not those methods' own minima or saddles. RPBE has no dispersion term, so can put a state that dispersion binds, as it does a large adsorbed molecule, far too high.", "search": "Paths were searched with the potential PET-MAD (PET-MAD-S 1.6, learned from r²SCAN without spin), with D3(BJ) added. From 8 choices of reacting atoms it relaxed 230 poses with the bonds half made, tried to climb from 30 of them to saddles, and drove the bonds from 20 other starts, and found 38 paths, repeats included. The choices were of these sorts: at the grafted Hf, with the molecule's hydrogen going straight to the NMe₂; at the grafted Hf, with the molecule's proton passed on by an NH₂ bonded to one Si; at the grafted Hf, with the molecule's proton passed on by an NH bonded to two Si; at the grafted Hf, with the molecule's proton passed on by an NH bonded to one Hf and one Si. A second learned potential made 143 further searches for saddles and relaxed 200 poses of the adsorbed gas. The path that is given began as the second potential's proposal. 7 of the lowest paths were then tried in DFT. The record gives one that runs downhill from the gas if there is one, and otherwise the lowest, preferring those without side reactions. Each saddle has a negative curvature in DFT, and was followed down on both sides. A lower path, or another reaction altogether, may exist. Any barrier between the gas and the path's start wasn't searched for in DFT. For the adsorbed gas, DFT also began from a like step's form, with this step's elements put in and relaxed on a learned potential.", "zero_point_terms": "They are harmonic, from the vibrations of 14 atoms at and around the reacting bonds, with all the others held. Each is for r²SCAN+rVV10's own states, and needn't suit a method whose value is between others.", "warnings": "The optimiser's points go through the program's interface for dynamics, which can warn of a trajectory's energy whenever the search jumps to an unrelated structure. A real change of electronic state at a given structure shows against its single point, and is then listed as a doubt."}, "known_errors": ["This sort of step missed our check against measurements. Against 4 measured apparent activation energies, of silanes with silica's OH and of water with Al–CH₃, with zero-point terms added, r²SCAN+rVV10 was off by 0.27 eV on average (31% of their mean size), and too low in 2. On the same structures the error was 0.26 eV (30%) in HSE06-D3(BJ), 0.28 eV (33%) in rev-vdW-DF2, 0.48 eV (56%) in RPBE. Of 5 differences over 0.3 eV between those cases, r²SCAN+rVV10 had the right sign in 3, and was off by 0.45 eV (55%) on average. One reference was measured in supercritical CO₂, and one is our slope through two measured rates. No barrier of a metal precursor, or on a nitride, was checked. As a rough test of energies, one molecule's ligand exchanges in r²SCAN+rVV10 released this share of a whole cycle's measured heat, which includes the film's condensation: 72% for Al₂O₃.", "In 97 random steps of this kind, searched with one potential, a second search with twice the tries found a path more than 0.1 eV lower, or one with no barrier, in 16, where barriers averaged 0.9 eV. Three slower ones hadn't ended, and neither search can find a mechanism that wasn't among its routes.", "On our structures, mostly of non-metals, VASP's single points repeated 133 of r²SCAN+rVV10's barriers to 0.008 eV on average (1% of their mean size), and 159 reaction energies to 0.012 eV (1%). A finer k-mesh moved such values by under 0.01 eV on average (under 1%), and by 0.17 eV at most.", "Energies are electronic ones, extrapolated to no smearing, with no zero-point, thermal or entropy terms and no spin–orbit coupling. They hold for this slab and coverage, and the slab's size wasn't varied for this case."], "reacting_bonds": {"site_and_mechanism": "at the grafted Hf, with the molecule's hydrogen going straight to the NMe₂", "bonds_to_form": ["H189–N180", "Hf159–N188"], "bonds_to_break": ["N188–H189"], "bonds_free_to_break_or_stay": ["Hf159–N180"]}, "outcome": "One saddle was found on the path.", "values": [{"quantity": "barrier", "definition": "The energy of the saddle less that of the adsorbed complex. The path itself starts 0.07 eV above the latter, and no barrier between those two was calculated.", "eV": {"r²SCAN+rVV10": 0.76, "HSE06-D3(BJ)": 0.79, "rev-vdW-DF2": 0.73, "RPBE": 0.7, "ωB97M-V": 0.86}, "agreement": "The slab's 4 methods with dispersion span 0.13 eV, or 17% of r²SCAN+rVV10's value.", "zero_point_term_to_add_eV": {"r²SCAN+rVV10": -0.16}}, {"quantity": "saddle's energy from the gas", "definition": "The energy of the saddle less that of the reactants apart. It's negative where the saddle lies below the gas's level.", "eV": {"r²SCAN+rVV10": 0.38, "HSE06-D3(BJ)": 0.47, "rev-vdW-DF2": 0.45, "RPBE": 1.07, "ωB97M-V": 0.49}, "agreement": "The slab's 4 methods with dispersion agree on the sign, and span 0.11 eV, or 29% of r²SCAN+rVV10's value. RPBE, without dispersion, has the same sign as r²SCAN+rVV10.", "zero_point_term_to_add_eV": {"r²SCAN+rVV10": -0.02}}, {"quantity": "reverse barrier", "definition": "The energy of the saddle less that of the path's end.", "eV": {"r²SCAN+rVV10": 0.34, "HSE06-D3(BJ)": 0.35, "rev-vdW-DF2": 0.31, "RPBE": 0.36, "ωB97M-V": 0.47}, "agreement": "The slab's 4 methods with dispersion span 0.16 eV, or 47% of r²SCAN+rVV10's value.", "zero_point_term_to_add_eV": {"r²SCAN+rVV10": -0.15}}, {"quantity": "largest rise", "definition": "Each method's own largest rise from one state to a later one, between the reactants and the products, among the states that it calculated. In r²SCAN+rVV10 it's from the adsorbed complex to the saddle.", "eV": {"r²SCAN+rVV10": 0.76, "HSE06-D3(BJ)": 0.79, "rev-vdW-DF2": 0.73, "RPBE": 1.07, "ωB97M-V": 0.86}, "agreement": "The slab's 4 methods with dispersion span 0.13 eV, or 17% of r²SCAN+rVV10's value.", "zero_point_term_to_add_eV": {"r²SCAN+rVV10": -0.16}}, {"quantity": "adsorption energy", "definition": "The energy of the adsorbed complex less that of the reactants apart. It's negative where the gas binds, before it reacts. Only places near the reacting sites were searched.", "eV": {"r²SCAN+rVV10": -0.38, "HSE06-D3(BJ)": -0.33, "rev-vdW-DF2": -0.27, "RPBE": 0.37, "ωB97M-V": -0.37}, "agreement": "The slab's 4 methods with dispersion agree on the sign, and span 0.11 eV, or 29% of r²SCAN+rVV10's value. RPBE, without dispersion, has the opposite sign to r²SCAN+rVV10.", "zero_point_term_to_add_eV": {"r²SCAN+rVV10": 0.14}}, {"quantity": "reaction energy", "definition": "The energy of the products apart less that of the reactants apart. It's negative where the step releases energy. The surface after was relaxed from this path's end, and may not be in its lowest form.", "eV": {"r²SCAN+rVV10": 0.1, "HSE06-D3(BJ)": 0.08, "rev-vdW-DF2": 0.09, "RPBE": -0.28, "ωB97M-V": 0.11}, "agreement": "The slab's 4 methods with dispersion agree on the sign, and span 0.03 eV. RPBE, without dispersion, has the opposite sign to r²SCAN+rVV10.", "zero_point_term_to_add_eV": {"r²SCAN+rVV10": 0.02}}, {"quantity": "reaction energy to the lowest product found", "definition": "The same equation's energy, to the lowest product of a separate search over sites and conformers, which a learned potential proposed and DFT relaxed. No path to that product was calculated. This case's series take this value. Its route or site, before it relaxed: at the grafted Hf, with the molecule's hydrogen going straight to the NMe₂. In it Hf159 is bonded to N188, N134, N180, C160, C164, C163, C161 and C162; N188 is bonded to H191, H190 and Hf159.", "eV": {"r²SCAN+rVV10": -0.15, "HSE06-D3(BJ)": -0.18, "rev-vdW-DF2": -0.17, "RPBE": -0.56, "ωB97M-V": -0.13}, "agreement": "The slab's 4 methods with dispersion agree on the sign, and span 0.05 eV, or 33% of r²SCAN+rVV10's value. RPBE, without dispersion, has the same sign as r²SCAN+rVV10."}, {"quantity": "reaction energy before anything leaves", "definition": "The energy of the path's end less that of the reactants apart.", "eV": {"r²SCAN+rVV10": 0.04, "HSE06-D3(BJ)": 0.11, "rev-vdW-DF2": 0.14, "RPBE": 0.71, "ωB97M-V": 0.01}, "agreement": "The slab's 4 methods with dispersion agree on the sign, and span 0.13 eV. RPBE, without dispersion, has the same sign as r²SCAN+rVV10.", "zero_point_term_to_add_eV": {"r²SCAN+rVV10": 0.12}}, {"quantity": "desorption energy of what leaves", "definition": "The energy of the products apart less that of the path's end. It includes the surface's relaxation afterwards, and no barrier to it was searched for.", "eV": {"r²SCAN+rVV10": 0.06, "HSE06-D3(BJ)": -0.03, "rev-vdW-DF2": -0.05, "RPBE": -0.99, "ωB97M-V": 0.1}, "agreement": "The slab's 4 methods with dispersion disagree on the sign, and span 0.15 eV. RPBE, without dispersion, has the opposite sign to r²SCAN+rVV10.", "zero_point_term_to_add_eV": {"r²SCAN+rVV10": -0.1}}], "rate_constants": {"about": "log₁₀ of rates in s⁻¹ over one saddle at one site, by harmonic transition-state theory. Each takes its method's energies, and r²SCAN+rVV10's quantum vibrations of the atoms that the zero-point terms cover, with those under 50 cm⁻¹ raised to that. The spread is that of the methods with dispersion. It isn't the whole error, since tunnelling, other paths, anharmonic motion and the other atoms' entropy are left out. None is given where a barrier is too low for the theory, or from a molecule that the method binds by under 3kT. They haven't been checked against measurements, and aren't rates of growth or etching.", "tables": [{"of": "From the gas over the saddle. It's for a free site and an ideal gas at 1 Torr, and holds while adsorbed molecules mostly desorb again. None is given where they would mostly fill the site.", "rates": [{"celsius": 100, "log10_per_second": {"r²SCAN+rVV10": -2.5, "HSE06-D3(BJ)": -3.7, "rev-vdW-DF2": -3.6, "RPBE": -12.0, "ωB97M-V": -4.0}, "spread_in_decades": 1.5}, {"celsius": 200, "log10_per_second": {"r²SCAN+rVV10": -1.6, "HSE06-D3(BJ)": -2.5, "rev-vdW-DF2": -2.4, "RPBE": -9.0, "ωB97M-V": -2.7}, "spread_in_decades": 1.1}, {"celsius": 300, "log10_per_second": {"r²SCAN+rVV10": -0.9, "HSE06-D3(BJ)": -1.7, "rev-vdW-DF2": -1.6, "RPBE": -7.0, "ωB97M-V": -1.9}, "spread_in_decades": 1.0}, {"celsius": 400, "log10_per_second": {"r²SCAN+rVV10": -0.4, "HSE06-D3(BJ)": -1.1, "rev-vdW-DF2": -1.0, "RPBE": -5.6, "ωB97M-V": -1.2}, "spread_in_decades": 0.8}]}, {"of": "From the adsorbed complex over the saddle. The molecule can desorb instead, so this doesn't rank gases by how readily they react.", "rates": [{"celsius": 100, "log10_per_second": {"r²SCAN+rVV10": 5.0, "HSE06-D3(BJ)": 4.6, "rev-vdW-DF2": 5.5, "RPBE": null, "ωB97M-V": 3.7}, "spread_in_decades": 1.8}, {"celsius": 200, "log10_per_second": {"r²SCAN+rVV10": 6.8, "HSE06-D3(BJ)": 6.5, "rev-vdW-DF2": 7.2, "RPBE": null, "ωB97M-V": 5.8}, "spread_in_decades": 1.4}, {"celsius": 300, "log10_per_second": {"r²SCAN+rVV10": 8.0, "HSE06-D3(BJ)": 7.7, "rev-vdW-DF2": null, "RPBE": null, "ωB97M-V": 7.2}}, {"celsius": 400, "log10_per_second": {"r²SCAN+rVV10": 8.9, "HSE06-D3(BJ)": 8.6, "rev-vdW-DF2": null, "RPBE": null, "ωB97M-V": 8.1}}]}]}, "states": {"about": "All of these are r²SCAN+rVV10's, unless a key names another method. An atom's number is its place in the cell, and a bonded neighbour is any atom within about 1.3 times the sum of the covalent radii, which at a saddle can be a mere contact. Energies count from the surface before the step, with any arriving gas far away. An imaginary wavenumber is from DFT's curvature along a direction that the optimiser's model gave, so its size is a lower limit. Stiff vibrations are the harmonic ones above 1300 cm⁻¹, of the atoms around the reacting bonds alone. A slab's gap and edges are those of the whole thin slab at its k-points, surface states and underside included, so they aren't the material's own. Where a molecule has no bound empty level, its LUMO is a state of its box. The dipole is the whole cell's, and is positive where its positive end is on top.", "in_order": [{"state": "the surface before the step", "is": "a minimum", "lengths_Å": {"Hf159–N180": 2.04}, "bonded_neighbours_Å": {"Hf159": "N180 2.04, N134 2.06, N171 2.07, C163 2.53, C164 2.54, C162 2.55, C160 2.55, C161 2.56", "N180": "C181 1.45, C179 1.45, Hf159 2.04"}, "bader_charges_e": {"Hf159": 2.38, "N180": -1.26}, "gap_eV": {"r²SCAN+rVV10": 3.46, "HSE06-D3(BJ)": 4.16}, "band_edges_from_the_vacuum_eV": {"r²SCAN+rVV10": {"highest_filled": -4.3, "lowest_empty": -0.84}, "HSE06-D3(BJ)": {"highest_filled": -4.88, "lowest_empty": -0.72}}, "dipole_e_Å": 0.72}, {"state": "the arriving gas", "is": "a molecule of NH₃", "lengths_Å": {"N188–H189": 1.01}, "stiff_vibrations_per_cm": [1669, 1671, 3472, 3592, 3593], "bonded_neighbours_Å": {"N188": "H190 1.01, H189 1.01, H191 1.01", "H189": "N188 1.01"}, "bader_charges_e": {"N188": -1.05, "H189": 0.35}, "homo_lumo_gap_eV": {"r²SCAN+rVV10": 6.23, "HSE06-D3(BJ)": 6.76}}, {"state": "the adsorbed complex", "is": "a minimum off the path, the lowest that was found with the gas whole, which may lie at another site", "energy_eV": -0.38, "lengths_Å": {"N188–H189": 1.02, "N188–Hf159": 2.49, "H191–N152": 2.05}, "bonded_neighbours_Å": {"N152": "H155 1.01, H158 1.02, Si93 1.74", "Hf159": "N171 2.09, N134 2.10, N180 2.11, N188 2.49, C160 2.54, C164 2.56, C161 2.58, C163 2.62, C162 2.64", "N188": "H190 1.02, H189 1.02, H191 1.02, Hf159 2.49", "H189": "N188 1.02", "H191": "N188 1.02"}, "bader_charges_e": {"N152": -1.55, "Hf159": 2.44, "N188": -1.15, "H189": 0.39, "H191": 0.42, "sum over the atoms from the gas": 0.02}, "gap_eV": {"r²SCAN+rVV10": 3.55, "HSE06-D3(BJ)": 4.08}, "dipole_e_Å": 0.48}, {"state": "the path's start", "is": "a minimum", "energy_eV": -0.31, "lengths_Å": {"H189–N180": 2.62, "Hf159–N188": 2.48, "N188–H189": 1.01, "Hf159–N180": 2.1}, "bonded_neighbours_Å": {"Hf159": "N180 2.10, N171 2.11, N134 2.12, N188 2.48, C160 2.54, C161 2.54, C162 2.55, C164 2.56, C163 2.57", "N180": "C181 1.44, C179 1.44, Hf159 2.10", "N188": "H189 1.01, H190 1.02, H191 1.03, Hf159 2.48", "H189": "N188 1.01"}, "bader_charges_e": {"Hf159": 2.43, "N180": -1.24, "N188": -1.16, "H189": 0.37, "sum over the atoms from the gas": 0.02}, "gap_eV": {"r²SCAN+rVV10": 3.08, "HSE06-D3(BJ)": 3.6}, "dipole_e_Å": 0.42}, {"state": "the saddle", "is": "a saddle", "energy_eV": 0.38, "lengths_Å": {"H189–N180": 1.28, "Hf159–N188": 2.33, "N188–H189": 1.3, "Hf159–N180": 2.32}, "angles_deg": {"N188–H189–N180": 141, "Hf159–N180–H189": 75, "H189–N188–Hf159": 74, "N180–Hf159–N188": 63}, "imaginary_wavenumber_per_cm": 1171, "bonded_neighbours_Å": {"Hf159": "N134 2.08, N171 2.09, N180 2.32, N188 2.33, H189 2.34, C161 2.50, C160 2.51, C162 2.52, C164 2.55, C163 2.56", "N180": "H189 1.28, C179 1.45, C181 1.46, Hf159 2.32", "N188": "H190 1.01, H191 1.02, H189 1.30, Hf159 2.33", "H189": "N180 1.28, N188 1.30, Hf159 2.34"}, "bader_charges_e": {"Hf159": 2.42, "N180": -1.21, "N188": -1.3, "H189": 0.49}, "gap_eV": {"r²SCAN+rVV10": 3.57, "HSE06-D3(BJ)": 4.15}, "dipole_e_Å": 0.68}, {"state": "the path's end", "is": "a minimum", "energy_eV": 0.04, "lengths_Å": {"H189–N180": 1.02, "Hf159–N188": 2.16, "N188–H189": 2.08, "Hf159–N180": 2.49}, "bonded_neighbours_Å": {"Hf159": "N134 2.08, N171 2.11, N188 2.16, N180 2.49, C161 2.49, C160 2.50, C162 2.54, C164 2.56, C163 2.58", "N180": "H189 1.02, C179 1.46, C181 1.47, Hf159 2.49", "N188": "H190 1.02, H191 1.02, Hf159 2.16", "H189": "N180 1.02"}, "bader_charges_e": {"Hf159": 2.42, "N180": -1.11, "N188": -1.33, "H189": 0.41}, "gap_eV": {"r²SCAN+rVV10": 3.5, "HSE06-D3(BJ)": 3.98}, "dipole_e_Å": 0.94}, {"state": "the surface after the step", "is": "a minimum", "lengths_Å": {"Hf159–N188": 2.04}, "stiff_vibrations_per_cm": [1551, 3517, 3628], "bonded_neighbours_Å": {"Hf159": "N188 2.04, N171 2.05, N134 2.05, C160 2.48, C161 2.48, C162 2.54, C164 2.54, C163 2.58, C170 2.85", "N188": "H190 1.01, H191 1.01, Hf159 2.04"}, "bader_charges_e": {"Hf159": 2.39, "N188": -1.32}, "gap_eV": {"r²SCAN+rVV10": 3.61, "HSE06-D3(BJ)": 4.12}, "band_edges_from_the_vacuum_eV": {"r²SCAN+rVV10": {"highest_filled": -4.3, "lowest_empty": -0.69}, "HSE06-D3(BJ)": {"highest_filled": -4.88, "lowest_empty": -0.76}}, "dipole_e_Å": 0.72}, {"state": "the leaving gas", "is": "a molecule of C₂H₇N", "lengths_Å": {"H189–N180": 1.01}, "bonded_neighbours_Å": {"N180": "H189 1.01, C179 1.45, C181 1.45", "H189": "N180 1.01"}, "bader_charges_e": {"N180": -1.03, "H189": 0.34}, "homo_lumo_gap_eV": {"r²SCAN+rVV10": 5.15, "HSE06-D3(BJ)": 5.6}}]}, "structures": {"about": "Positions in Å of the reacting groups and the atoms that hold them, with the vacuum along +z. The slab is periodic in its plane, so two bonded atoms may be printed a cell apart. The minima and saddles are r²SCAN+rVV10's.", "the path's start": "Hf159 2.02 9.18 16.66; C179 0.44 8.44 19.31; N180 0.71 8.13 17.93; C181 -0.27 7.19 17.45; H182 0.51 7.55 19.95; H183 1.15 9.17 19.70; H184 -0.57 8.86 19.46; H185 -0.18 7.03 16.37; H186 -1.30 7.53 17.64; H187 -0.18 6.20 17.93; N188 2.43 6.77 16.23; H189 2.49 6.37 17.16; H190 3.27 6.50 15.72; H191 1.66 6.29 15.76", "the saddle": "Hf159 2.15 9.14 16.60; C179 0.68 8.13 19.41; N180 0.84 7.83 18.00; C181 -0.39 7.25 17.47; H182 0.26 7.27 19.96; H183 1.64 8.38 19.87; H184 0.00 8.98 19.58; H185 -0.30 7.08 16.40; H186 -1.26 7.90 17.63; H187 -0.61 6.29 17.95; N188 2.41 6.83 16.44; H189 1.72 7.03 17.53; H190 3.34 6.44 16.41; H191 1.87 6.35 15.73", "the path's end": "Hf159 2.20 9.02 16.60; C179 0.54 8.40 19.58; N180 0.79 7.81 18.27; C181 -0.40 7.11 17.78; H182 0.07 7.68 20.27; H183 1.47 8.75 20.02; H184 -0.13 9.26 19.47; H185 -0.24 6.74 16.77; H186 -1.25 7.80 17.77; H187 -0.66 6.26 18.42; N188 2.41 6.87 16.44; H189 1.53 7.10 18.31; H190 3.27 6.57 15.99; H191 1.69 6.37 15.92"}, "run_times": ["search for the lowest product with the learned potential PET-MAD and D3(BJ), 2 runs (191 to 197 atoms): 811 to 1,370 s each on 16 vCPUs (AMD EPYC, Intel Xeon).", "first guesses at the step's saddles with the learned potential PET-MAD and D3(BJ), 2 runs (191 to 197 atoms): 735 to 929 s each on 16 vCPUs (AMD EPYC, Intel Xeon).", "relaxations with a learned potential, and not DFT, 3 runs (181 to 191 atoms): 45 to 82 s each on one shared H100.", "checks of the proposed structures with the learned potential PET-MAD and D3(BJ), 3 runs (191 to 197 atoms): 86 to 929 s each on 8 vCPUs (AMD EPYC, Intel Xeon).", "r²SCAN+rVV10 relaxation in our DFT code, with the learned potential PET-MAD choosing the steps, 17 runs (159 to 191 atoms): 34 to 213 s each on 16 vCPUs (AMD EPYC, Intel Xeon, Intel Xeon 6975P-C).", "r²SCAN+rVV10 single point in our DFT code, with a search for lower electronic states, 20 runs (159 to 191 atoms): 48 to 191 s each on 16 vCPUs (AMD EPYC, AMD EPYC 9755).", "r²SCAN+rVV10 relaxation of a molecule in our DFT code, with the learned potential PET-MAD choosing the steps (38 atoms): 113 s on 16 vCPUs (AMD EPYC).", "r²SCAN+rVV10 single point of a molecule in our DFT code, with a search for lower electronic states (38 atoms): 42 s on 16 vCPUs (AMD EPYC).", "search for the step's paths with the learned potential PET-MAD and D3(BJ) (191 atoms): 7,626 s on 16 vCPUs (Intel Xeon).", "searches for saddles and their ends with a learned potential, and not DFT, 3 runs (191 atoms): 22 to 387 s each on one shared H100.", "turning groups about their bonds, with no energies: 3 s on 4 vCPUs (AMD EPYC).", "r²SCAN+rVV10 relaxation of a molecule in our DFT code, with the learned potential PET-MAD choosing the steps, 3 runs (4 to 10 atoms): 14 to 34 s each on 8 vCPUs (AMD EPYC).", "r²SCAN+rVV10 single point of a molecule in our DFT code, with a search for lower electronic states, 3 runs (4 to 10 atoms): 14 to 29 s each on 8 vCPUs (AMD EPYC).", "r²SCAN+rVV10 search for saddles and their ends in our DFT code, with the learned potential PET-MAD choosing the steps (191 atoms): 1,519 s on 16 vCPUs (AMD EPYC).", "rev-vdW-DF2 single point in our DFT code, with a search for lower electronic states, 2 runs (181 to 187 atoms): 66 to 74 s each on 16 vCPUs (AMD EPYC, Intel Xeon).", "RPBE single point in our DFT code, with a search for lower electronic states, 2 runs (181 to 187 atoms): 39 to 52 s each on 16 vCPUs (AMD EPYC).", "HSE06-D3(BJ) single point in our DFT code, with a search for lower electronic states, 2 runs (181 to 187 atoms): 15 to 18 s each on one H200.", "ωB97M-V single point in our DFT code, with a search for lower electronic states, 2 runs (181 to 187 atoms): 28 to 40 s each on one H200.", "rev-vdW-DF2 single point of a molecule in our DFT code, with a search for lower electronic states, 2 runs (4 to 10 atoms): 11 to 23 s each on 8 vCPUs (AMD EPYC).", "RPBE single point of a molecule in our DFT code, with a search for lower electronic states, 2 runs (4 to 10 atoms): 7 to 12 s each on 8 vCPUs (AMD EPYC).", "HSE06-D3(BJ) single point of a molecule in our DFT code, with a search for lower electronic states, 2 runs (4 to 10 atoms): 15 to 24 s each on 8 vCPUs (AMD EPYC).", "ωB97M-V single point of a molecule in our DFT code, with a search for lower electronic states, 2 runs (4 to 10 atoms): 38 to 65 s each on 8 vCPUs (AMD EPYC).", "rev-vdW-DF2 single points on 5 structures in our DFT code, with a search for lower electronic states (191 atoms): 535 s on 16 vCPUs (AMD EPYC 9755).", "RPBE single points on 5 structures in our DFT code, with a search for lower electronic states (191 atoms): 668 s on 16 vCPUs (AMD EPYC 9755).", "HSE06-D3(BJ) single points on 5 structures in our DFT code, with a search for lower electronic states (191 atoms): 110 s on one H100.", "ωB97M-V single points on 5 structures in our DFT code, with a search for lower electronic states (191 atoms): 131 s on one H100.", "r²SCAN+rVV10 force constants by finite differences in our DFT code, 6 runs (181 to 191 atoms): 273 to 1,869 s each on 16 vCPUs (AMD EPYC, AMD EPYC 9755).", "r²SCAN+rVV10 force constants by finite differences in our DFT code, 2 runs (4 to 10 atoms): 47 to 213 s each on 8 vCPUs (AMD EPYC, Intel Xeon).", "search for paths from the adsorbed complex with the learned potential PET-MAD and D3(BJ) (191 atoms): 4,562 s on 8 vCPUs (AMD EPYC 9755).", "r²SCAN+rVV10 search for a saddle in our DFT code, with the learned potential PET-MAD choosing the steps (191 atoms): 231 s on 16 vCPUs (AMD EPYC 9755)."]}